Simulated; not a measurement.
{"title": "A matched pair for the selective deposition of TaN: Ta(NMe₂)₅, with SiMe₂(NMe₂)₂ as the inhibitor, on Ru(0001) and on SiO₂", "precursor": "Ta(NMe₂)₅ [pentakis(dimethylamido)tantalum]", "inhibitor": "SiMe₂(NMe₂)₂ [bis(dimethylamino)dimethylsilane]", "co-reactant": "NH₃ [ammonia]", "series": ["Selective deposition: each precursor, after SiMe₂(NMe₂)₂ [bis(dimethylamino)dimethylsilane], on two surfaces. The first is bare Ru(0001), and the second is amorphous SiO₂ with 4.1 OH per nm²", "Selective deposition: Ta(NMe₂)₅ [pentakis(dimethylamido)tantalum], after each inhibitor, on two surfaces. The first is bare Ru(0001), and the second is amorphous SiO₂ with 4.1 OH per nm²"], "method": "Plane-wave PAW DFT, on periodic slabs. Learned potentials quenched any glass and proposed the poses and paths, and r²SCAN+rVV10 refined the lowest, so it gives the structures, bond lengths and charges. The other functionals' energies are single points on those structures, with hybrids only where the slab has a gap. A lower pose or path may exist, and only a few sorts of first reaction were searched. On a layer those were up to three sorts at what is left of the surface, and one attack on the inhibitor.", "known_errors": "Such calculations failed our test of whether they predict a measured selectivity. A kinetic rule, which we fixed beforehand, turned their energies into a call of growth on one surface, on the other, or with no selectivity. It was right for 22 of 50 published cases (44%), where always saying “no selectivity” is right for 25. Of the 25 selective cases it got 6 and had 3 backwards, and it called 9 of the other 25 selective. Where all the functionals agreed it was right for 19 of 38. On 24 further cases it got 11, as does that same guess. This tests the slabs, the energies and that rule together, and says nothing of any one energy's accuracy. The simpler comparisons of rates that are given here weren't tested themselves, and neither they nor the methods' agreement should be read as a forecast of whether or where a film grows. Each surface is one small, ideal patch, which is taken to stay as it is. A rate is that of the most reactive site that was found, however scarce, so a face with few such sites can seem as reactive as one with many. Steps, grain boundaries, dirt, later reactions, the precursor's decomposition in the gas and the growth of nuclei are left out, so a ratio of first steps' rates isn't a film's selectivity. This method's transition states missed our check against measurements: r²SCAN+rVV10 put 18 of 19, mostly of small molecules on silicon and metals, lower against the gas than experiments do, and was off by 0.38 eV on average (76% of their mean size, or 3.7 decades in a rate at 250 °C), and rev-vdW-DF2 by 0.30 eV (59%). A second check judged r²SCAN+rVV10's mean errors by pass marks that we fixed beforehand. Its measurements are mostly of small molecules, and its desorptions mostly of weakly bound ones, near 200 K. The 55 free-energy barriers to desorption from metals were 22% off, mostly too high, which passes, but is no better than guessing one value for all (rev-vdW-DF2 was 30% off, mostly too low, and misses). Without Au and Ag r²SCAN+rVV10's error is 32%, which would miss. The 31 on bare oxides and graphite were 18% off, which passes (rev-vdW-DF2 was 29% off, and misses). The 20 prefactors of desorption were 1.5 decades off, mostly too high, which only just passes, but is no better than guessing one value for all. The 16 free-energy barriers to a first reaction on metals were 26% off, mostly too low, which misses (rev-vdW-DF2 was 26% off, mostly too low, and misses). The 14 free-energy barriers to a layer's decomposition on metals were 51% off, mostly too high, which misses, and is no better than guessing one value for all (rev-vdW-DF2 was 50% off, and misses). The worst was four times too high, in a perfect layer that left its fragments no free site, and 3 more layers gave no value. The 10 chances that a precursor reacts at a collision were 4.2 decades off, too high in 8, which misses, and is no better than guessing one value for all (rev-vdW-DF2 was 4.0 decades off, too high in 8, and misses). About half of those references are our estimates from the dose that saturates a face, whereas the calculation is for its best site. The 12 chances that H₂ or CH₄ reacts at a collision with a metal were 1.6 decades off, too high in 12, which passes (rev-vdW-DF2 was 1.0 decades off, too high in 10, and passes). The 43 full layers' densities were 27% off, which misses. On metals the outcome was right for 42 of 43 molecules that react on heating, and 18 of 27 that leave whole, which misses. Another 5 of its slowest cases hadn't ended. No rate was checked for a precursor of Mo, Ru or Hf, on a native oxide, or for any precursor on a layer. The SiO₂ slab isn't in its lowest form. The values here count from the slab as it was prepared, unless they say otherwise.", "definitions": "Energies are electronic ones, in eV, with no zero-point term. A binding energy, a top and a reaction energy count from the surface and the molecule apart, and are negative where they lie lower. A reaction's top is its highest saddle, or what stands in for one, and its products may lie higher still. Its barrier is that top above the whole molecule's bound state, as it's given. No barrier was searched between that state and the gas or a path's start, so the desorption barrier is taken as the binding's size. A reaction's values are those of the site where its path was followed, and its product may lie lower at another. A table of the fastest reaction's rates takes each method's own fastest at each temperature. But on a layer each reaction's way in from the gas was followed too, and gives the top where it's the harder step. A layer's loss counts from the intact layer, with any co-reactant apart. It's that of one of the better-held molecules, so a weaker one may go sooner, and the last ones later. A method that has no value for it is given r²SCAN+rVV10's in the fates. Those and the uptakes are a freshly dosed layer's, before any co-reactant. A star marks what is bound to the surface, and ·H a molecule or ligand that has taken up a hydrogen.", "rates": {"about": "Rates are by transition-state theory, from each named method's energies on r²SCAN+rVV10's structures, with a value for each temperature. The spread is the range of the methods' logarithms. rev-vdW-DF2 and optB88-vdW are close kin, so their agreement shows little. Gases are ideal, with their translation, rigid rotation, symmetry number and spin. Calculated vibrations are r²SCAN+rVV10's harmonic ones, of the whole molecule and of the surface's light atoms that it engages. A small imaginary one counts as real, and any under 50 cm⁻¹ is raised to that. Estimated vibrations come from a rule of ours, which turns a gas's rigid motions into soft vibrations and is fitted to calculated ones, so their prefactors are only typical ones. On 919 calculated states, most of them outside that fit, it misses the free energy's thermal part by 12% on average (about 13-fold in a rate at 280 °C), and by far more with bulky ligands, so it's shifted to match a like calculated state where there is one. For a bulky precursor that is bonded or reacting on an insulator's layer, that shift instead comes from fits of ours to how tightly its structure is held, made on about 4,000 calculated states. With each face left out in turn, they miss those states' thermal part by 5% on average (about threefold in a rate at 250 °C). They're less sure in the most crowded states, and at a top that is no saddle. On a conductor's layer the same fits are used, and are less sure, since they were made on insulators. They're corrected there by half of their mean miss on the clean face, for that precursor or else for others. Every site is taken to cover 0.2 nm², to match the calculated one, to ignore its neighbours and to trap each molecule that strikes it while it's empty. Desorption follows from that by detailed balance. “At once” marks a constant over kT/h, about 10¹³ s⁻¹, where this theory fails and no spread is given. A reaction's rate is how fast an unreacted site is converted for good, if that were its only reaction. A product can fall back until its by-product leaves, or until a further step uses it up, which is assumed to take a second. Only the time that a site spends unreacted is counted, so a rate can exceed that step's. A layer's group that leaves as a molecule counts as lost only once it's in the gas. An H atom that splits off an arriving molecule on a metal is assumed not to return. The rate includes the wait for a molecule, so it can't exceed the collisions, and methods that all reach that limit may still differ on the barrier. Tunnelling, other conformers and a weakly bound molecule's free gliding are left out, so the spread isn't the whole error. These are single steps on an ideal face, and not rates of growth.", "celsius": [150, 250, 350], "pressures_Pa": {"precursor": 10, "inhibitor": 100, "co-reactant": 100}}, "surfaces": {"Ru(0001)": {"is": "bare Ru(0001)", "work_function_eV": {"r²SCAN+rVV10": 5.15}}, "SiO₂": {"is": "amorphous SiO₂ with 4.1 OH per nm²", "note": "This is one patch of 1.5 nm² of one glass, whose sites differ from each other and from other patches'. It has strained small rings, and hollows about 5 Å deep.", "slab's_band_edges_from_the_vacuum_eV": {"r²SCAN+rVV10": {"highest_filled": -8.15, "lowest_empty": -1.93}, "HSE06-D3(BJ)": {"highest_filled": -9.09, "lowest_empty": -1.75}}}}, "precursor_on_the_clean_surfaces": {"Ru(0001)": {"cell": "1.01 nm², 64 atoms before the gas, 3×3 k-points and 510 eV", "whole_molecule": {"held_by": "4 bonds between its Ta and the face's Ru, 3 bonds between its N and the face's Ru and 1 bond between its C and the face's Ru", "shortest_distances_Å": {"its Ta to the face's Ru": 2.73, "its N to the face's Ru": 2.18, "its C to the face's Ru": 2.44}, "its_most_stretched_bond": "Ta–N, by 14%", "bader_charge_of_the_bound_molecule_e": -0.26, "binding_energy_eV": {"r²SCAN+rVV10": -2.4, "rev-vdW-DF2": -1.68, "optB88-vdW": -1.6, "spread": "0.80 eV (33%)"}, "vibrations": "calculated", "desorption": {"log10_prefactor_per_second_at_250_C": 23.2, "log10_rate_constant_per_second": {"r²SCAN+rVV10": [-5.7, -0.2, 3.5], "rev-vdW-DF2": [2.9, 6.8, 9.4], "optB88-vdW": [3.8, 7.5, 10.0], "spread": [9.5, 7.7, 6.5]}}}, "fastest_reaction_by_r²SCAN+rVV10_at_250_C": {"equation": "Ta(NMe₂)₅ → C₁₀H₂₉N₅Ta* + H*, by C–H scission", "doubts": ["Some of these results are doubtful; see the notes after them."], "sort": "scission of one of its C–H bonds", "lengths_at_its_top_Å": {"C–H, parting": 1.49}, "bader_charge_of_the_gas's_atoms_at_its_end_e": -0.72, "barrier_eV": {"r²SCAN+rVV10": 0.25, "rev-vdW-DF2": 0.21, "optB88-vdW": 0.29, "spread": "0.08 eV (32%)"}, "top_eV": {"r²SCAN+rVV10": -2.14, "rev-vdW-DF2": -1.46, "optB88-vdW": -1.31, "spread": "0.83 eV (39%)"}, "vibrations": "calculated and estimated", "log10_prefactor_per_second_at_250_C": 13.1, "notes_on_the_results": {"doubts": ["Its reaction energy is that of a lower form of the product, to which no way was calculated."]}}, "log10_rate_of_the_fastest_reaction_per_site_per_second": {"r²SCAN+rVV10": [4.1, 4.1, 4.0], "rev-vdW-DF2": [4.1, 4.1, 4.0], "optB88-vdW": [4.1, 4.1, 4.0], "spread": [0.0, 0.0, 0.0]}, "other_reactions": [{"equation": "Ta(NMe₂)₅ → Ta(NMe₂)₄* + NMe₂*", "doubts": ["Some of these results are doubtful; see the notes after them."], "notes_on_the_results": {"doubts": ["On its path the molecule comes near its periodic image, so the values include that contact."]}}]}, "SiO₂": {"cell": "1.45 nm², 101 atoms before the gas, 1×1 k-points and 540 eV", "whole_molecule": {"held_by": "2 hydrogen bonds between its N and the face's H", "shortest_distances_Å": {"its N to the face's H": 1.66}, "its_most_stretched_bond": "Ta–N, by 6%", "bader_charge_of_the_bound_molecule_e": 0.17, "binding_energy_eV": {"r²SCAN+rVV10": -1.24, "rev-vdW-DF2": -1.12, "optB88-vdW": -1.49, "HSE06-D3(BJ)": -1.28, "ωB97M-V": -1.2, "spread": "0.37 eV (30%)"}, "vibrations": "calculated", "desorption": {"log10_prefactor_per_second_at_250_C": 19.8, "log10_rate_constant_per_second": {"r²SCAN+rVV10": [5.8, 8.5, 10.3], "rev-vdW-DF2": [7.3, 9.7, 11.3], "optB88-vdW": [2.9, 6.1, 8.3], "HSE06-D3(BJ)": [5.3, 8.1, 10.0], "ωB97M-V": [6.3, 8.9, 10.6], "spread": [4.4, 3.6, 3.0]}}}, "fastest_reaction_by_r²SCAN+rVV10_at_250_C": {"equation": "O–H* + Ta(NMe₂)₅ → O–Ta(NMe₂)₄* + HNMe₂", "doubts": ["Some of these results are doubtful; see the notes after them."], "sort": "exchange of its NMe₂ with the face's O–H", "lengths_at_its_top_Å": {"O–H, parting": 1.13, "H–N, forming": 1.36, "Ta–O, forming": 3.22}, "barrier_eV": {"r²SCAN+rVV10": 0.02, "rev-vdW-DF2": 0.03, "optB88-vdW": 0.03, "HSE06-D3(BJ)": 0.04, "ωB97M-V": 0.05, "spread": "0.03 eV"}, "top_eV": {"r²SCAN+rVV10": -1.22, "rev-vdW-DF2": -1.09, "optB88-vdW": -1.46, "HSE06-D3(BJ)": -1.24, "ωB97M-V": -1.15, "spread": "0.37 eV (30%)"}, "reaction_energy_with_the_by_product_in_the_gas_eV": {"r²SCAN+rVV10": -1.57, "rev-vdW-DF2": -1.45, "optB88-vdW": -1.75, "HSE06-D3(BJ)": -1.73, "ωB97M-V": -1.64, "spread": "0.30 eV (19%)"}, "vibrations": "calculated", "log10_prefactor_per_second_at_250_C": 12.9, "notes_on_the_results": {"doubts": ["Another proposed path, which might be lower, came to nothing in DFT."]}}, "log10_rate_of_the_fastest_reaction_per_site_per_second": {"r²SCAN+rVV10": [4.1, 4.1, 4.0], "rev-vdW-DF2": [4.1, 4.1, 4.0], "optB88-vdW": [4.1, 4.1, 4.0], "HSE06-D3(BJ)": [4.1, 4.1, 4.0], "ωB97M-V": [4.1, 4.1, 4.0], "spread": [0.0, 0.0, 0.0]}}}, "inhibitor_on_the_clean_surfaces": {"Ru(0001)": {"cell": "1.01 nm², 64 atoms before the gas, 3×3 k-points and 510 eV", "whole_molecule": {"held_by": "2 bonds between its N and the face's Ru", "shortest_distances_Å": {"its N to the face's Ru": 2.3}, "its_most_stretched_bond": "Si–N, by 4%", "bader_charge_of_the_bound_molecule_e": 0.05, "binding_energy_eV": {"r²SCAN+rVV10": -2.08, "rev-vdW-DF2": -1.63, "optB88-vdW": -1.66, "spread": "0.45 eV (22%)"}, "vibrations": "calculated", "desorption": {"log10_prefactor_per_second_at_250_C": 20.5, "log10_rate_constant_per_second": {"r²SCAN+rVV10": [-3.6, 1.0, 4.1], "rev-vdW-DF2": [1.7, 5.3, 7.8], "optB88-vdW": [1.4, 5.0, 7.5], "spread": [5.3, 4.3, 3.7]}}}, "fastest_reaction_by_r²SCAN+rVV10_at_250_C": {"equation": "SiMe₂(NMe₂)₂ → C₆H₁₇N₂Si* + H*, by C–H scission", "doubts": ["Some of these results are doubtful; see the notes after them."], "sort": "scission of one of its C–H bonds", "lengths_at_its_top_Å": {"C–H, parting": 1.42}, "bader_charge_of_the_gas's_atoms_at_its_end_e": -0.55, "barrier_eV": {"r²SCAN+rVV10": 0.23, "rev-vdW-DF2": 0.26, "optB88-vdW": 0.39, "spread": "0.16 eV (70%)"}, "top_eV": {"r²SCAN+rVV10": -1.84, "rev-vdW-DF2": -1.37, "optB88-vdW": -1.27, "spread": "0.57 eV (31%)"}, "reaction_energy_eV": {"r²SCAN+rVV10": -2.75, "rev-vdW-DF2": -2.23, "optB88-vdW": -2.15, "spread": "0.60 eV (22%)"}, "vibrations": "calculated", "log10_prefactor_per_second_at_250_C": 12.3, "notes_on_the_results": {"doubts": ["Its reaction energy is that of a lower form of the product, to which no way was calculated."]}}, "log10_rate_of_the_fastest_reaction_per_site_per_second": {"r²SCAN+rVV10": [5.3, 5.3, 5.2], "rev-vdW-DF2": [5.3, 5.3, 5.2], "optB88-vdW": [5.3, 5.3, 5.2], "spread": [0.0, 0.0, 0.0]}, "other_reactions": [{"equation": "SiMe₂(NMe₂)₂ → SiMe₂(NMe₂)* + NMe₂*", "r²SCAN+rVV10": {"reaction_energy_eV": -2.41}, "notes_on_the_results": {"doubts": ["At 250 °C its product mostly falls back."]}}]}, "SiO₂": {"cell": "1.45 nm², 101 atoms before the gas, 1×1 k-points and 540 eV", "whole_molecule": {"held_by": "2 hydrogen bonds between its N and the face's H", "shortest_distances_Å": {"its N to the face's H": 1.6}, "bader_charge_of_the_bound_molecule_e": 0.17, "binding_energy_eV": {"r²SCAN+rVV10": -1.3, "rev-vdW-DF2": -1.23, "optB88-vdW": -1.45, "HSE06-D3(BJ)": -1.28, "ωB97M-V": -1.21, "spread": "0.24 eV (18%)"}, "vibrations": "calculated", "desorption": {"log10_prefactor_per_second_at_250_C": 20.2, "log10_rate_constant_per_second": {"r²SCAN+rVV10": [5.7, 8.5, 10.3], "rev-vdW-DF2": [6.5, 9.1, 10.9], "optB88-vdW": [3.9, 7.0, 9.1], "HSE06-D3(BJ)": [5.9, 8.6, 10.4], "ωB97M-V": [6.7, 9.3, 11.0], "spread": [2.8, 2.3, 1.9]}}}, "fastest_reaction_by_r²SCAN+rVV10_at_250_C": {"equation": "O–H* + SiMe₂(NMe₂)₂ → O–SiMe₂(NMe₂)* + HNMe₂", "sort": "exchange of its NMe₂ with the face's O–H", "lengths_at_its_top_Å": {"O–H, parting": 1.95, "H–N, forming": 1.02, "Si–O, forming": 2.2}, "barrier_eV": {"r²SCAN+rVV10": 0.5, "rev-vdW-DF2": 0.55, "optB88-vdW": 0.45, "HSE06-D3(BJ)": 0.6, "ωB97M-V": 0.35, "spread": "0.25 eV (50%)"}, "top_eV": {"r²SCAN+rVV10": -0.8, "rev-vdW-DF2": -0.68, "optB88-vdW": -0.99, "HSE06-D3(BJ)": -0.69, "ωB97M-V": -0.86, "spread": "0.31 eV (39%)"}, "desorption_barrier_of_the_by_product_eV": {"r²SCAN+rVV10": 0.41, "optB88-vdW": 0.54, "HSE06-D3(BJ)": 0.41, "ωB97M-V": 0.45}, "vibrations": "calculated", "log10_prefactor_per_second_at_250_C": 11.3}, "log10_rate_of_the_fastest_reaction_per_site_per_second": {"r²SCAN+rVV10": [3.6, 2.3, 1.4], "rev-vdW-DF2": [2.3, 1.2, 0.4], "optB88-vdW": [4.6, 4.1, 2.9], "HSE06-D3(BJ)": [2.3, 1.2, 0.4], "ωB97M-V": [4.4, 2.9, 1.8], "spread": [2.3, 2.9, 2.5]}}}, "inhibitor_layers": {"Ru(0001)": {"form": "a layer of SiC₆H₁₇N₂ from SiMe₂(NMe₂)₂, held by C–Ru and N–Ru bonds (SiMe₂(NMe₂)₂ → SiC₆H₁₇N₂* + ½ H₂)", "molecules_in_the_cell": 3, "molecules_per_nm2": 1.9, "height_Å": 5.5, "bonds_to_the_face": {"C–Ru": {"for_each_molecule": 1.7, "mean_Å": 2.22}, "N–Ru": {"for_each_molecule": 1.3, "mean_Å": 2.29}}, "share_of_the_face_hidden_from_above": 0.93, "widest_opening_from_above_Å": 1.3, "widest_opening_with_one_missing_Å": 5.4, "energy_of_adding_the_first_eV": {"r²SCAN+rVV10": -2.2, "rev-vdW-DF2": -1.79, "optB88-vdW": -1.77, "spread": "0.43 eV (20%)"}, "loss_by_heat": {"equation": "C₆H₁₇N₂Si* → CH₂* + C₅H₁₅N₂Si*", "doubts": ["Only the scission of one of each molecule's Si–C bonds was searched. Its other bonds may part far sooner.", "Some of these results are doubtful; see the notes after them."], "top_eV": {"r²SCAN+rVV10": 0.22, "rev-vdW-DF2": 0.22, "optB88-vdW": 0.38, "spread": "0.16 eV (73%)"}, "reaction_energy_eV": {"r²SCAN+rVV10": -0.59, "rev-vdW-DF2": -0.53, "optB88-vdW": -0.32, "spread": "0.27 eV (46%)"}, "vibrations": "calculated and estimated", "log10_rate_of_crossing_its_top_per_molecule_per_second": {"r²SCAN+rVV10": [10.8, 11.1, 11.4], "rev-vdW-DF2": [10.8, 11.2, 11.4], "optB88-vdW": [8.9, 9.6, 10.1], "spread": [1.9, 1.6, 1.3]}, "notes_on_the_results": {"doubts": ["By r²SCAN+rVV10 at 250 °C its product mostly falls back, so its rate of crossing is an upper limit on its decomposing by this path.", "In C₆H₁₇N₂Si* → CH₂* + C₅H₁₅N₂Si* nothing was followed to the gas. Its products were reached by no joined path, and may still lie far above their lowest places. So the molecule may decompose nearly as fast as it crosses that top.", "Its reaction energy is that of a lower form of the product, to which no way was calculated."]}}, "loss_by_NH₃": {"equation": "C₆H₁₇N₂Si* + NH₃ → SiMe₂(NMe₂)₂ + NH₂*", "doubts": ["Some of these results are doubtful; see the notes after them."], "top_eV": {"r²SCAN+rVV10": 0.61, "rev-vdW-DF2": 0.7, "optB88-vdW": 0.7, "spread": "0.09 eV (15%)"}, "reaction_energy_with_the_by_product_in_the_gas_eV": {"r²SCAN+rVV10": 0.84, "rev-vdW-DF2": 0.56, "optB88-vdW": 0.67, "spread": "0.28 eV (33%)"}, "vibrations": "calculated", "log10_rate_per_molecule_per_second": {"r²SCAN+rVV10": [-3.9, -2.7, -1.9], "rev-vdW-DF2": [-5.0, -3.6, -2.7], "optB88-vdW": [-5.0, -3.6, -2.7], "spread": [1.1, 0.9, 0.8]}, "notes_on_the_results": {"doubts": ["The layer is crowded, in that its weakest molecule gains 1.4 eV less than a lone one in r²SCAN+rVV10. Any one molecule's loss can relieve that, so a fast loss may only thin the layer."]}}}, "SiO₂": {"form": "a layer of SiC₄H₁₂N from SiMe₂(NMe₂)₂, held by Si–O bonds, in place of some of the face's H (SiMe₂(NMe₂)₂ + H* → SiC₄H₁₂N* + C₂H₇N)", "molecules_in_the_cell": 3, "molecules_per_nm2": 2.1, "height_Å": 3.8, "bonds_to_the_face": {"Si–O": {"for_each_molecule": 1.0, "mean_Å": 1.68}}, "share_of_the_face_hidden_from_above": 0.74, "widest_opening_from_above_Å": 4.0, "widest_opening_with_one_missing_Å": 6.1, "face's_protons_left_in_the_cell": {"O–H": 3}, "energy_of_adding_the_first_eV": {"r²SCAN+rVV10": -1.47, "rev-vdW-DF2": -1.4, "optB88-vdW": -1.56, "HSE06-D3(BJ)": -1.49, "ωB97M-V": -1.41, "spread": "0.16 eV (11%)"}, "loss_by_heat": {"equation": "C₄H₁₂NOSi* + H* → C₄H₁₃NOSi", "doubts": ["Some of these results are doubtful; see the notes after them."], "top_eV": {"r²SCAN+rVV10": 2.06, "rev-vdW-DF2": 1.89, "optB88-vdW": 1.96, "HSE06-D3(BJ)": 2.03, "ωB97M-V": 2.03, "spread": "0.17 eV (8%)"}, "reaction_energy_with_the_by_product_in_the_gas_eV": {"r²SCAN+rVV10": 2.52, "rev-vdW-DF2": 2.26, "optB88-vdW": 2.59, "HSE06-D3(BJ)": 2.54, "ωB97M-V": 2.56, "spread": "0.33 eV (13%)"}, "vibrations": "calculated", "log10_rate_per_molecule_per_second": {"r²SCAN+rVV10": [-11.2, -6.6, -3.4], "rev-vdW-DF2": [-9.2, -4.9, -2.0], "optB88-vdW": [-10.5, -5.7, -2.6], "HSE06-D3(BJ)": [-10.9, -6.3, -3.2], "ωB97M-V": [-10.9, -6.3, -3.2], "spread": [2.0, 1.7, 1.4]}, "notes_on_the_results": {"doubts": ["Another proposed path, which might be lower, came to nothing in DFT.", "A path with a saddle 0.22 eV lower was passed over, for its poorer product or its other stages.", "The layer is crowded, in that its weakest molecule gains 0.5 eV less than a lone one in r²SCAN+rVV10. Any one molecule's loss can relieve that, so a fast loss may only thin the layer."]}}, "loss_by_NH₃": {"equation": "C₄H₁₂NSi* + NH₃ → C₄H₁₄N₂Si + H*", "doubts": ["Some of these results are doubtful; see the notes after them."], "top_eV": {"r²SCAN+rVV10": 0.95, "rev-vdW-DF2": 0.9, "optB88-vdW": 0.89, "HSE06-D3(BJ)": 1.01, "ωB97M-V": 1.0, "spread": "0.12 eV (13%)"}, "reaction_energy_with_the_by_product_in_the_gas_eV": {"r²SCAN+rVV10": 0.9, "rev-vdW-DF2": 0.76, "optB88-vdW": 1.04, "HSE06-D3(BJ)": 0.95, "ωB97M-V": 1.03, "spread": "0.28 eV (31%)"}, "vibrations": "calculated", "log10_rate_per_molecule_per_second": {"r²SCAN+rVV10": [-10.8, -8.4, -6.8], "rev-vdW-DF2": [-10.2, -7.9, -6.4], "optB88-vdW": [-10.0, -7.8, -6.3], "HSE06-D3(BJ)": [-11.4, -9.0, -7.3], "ωB97M-V": [-11.3, -8.9, -7.2], "spread": [1.4, 1.2, 1.0]}, "notes_on_the_results": {"doubts": ["The layer is crowded, in that its weakest molecule gains 0.5 eV less than a lone one in r²SCAN+rVV10. Any one molecule's loss can relieve that, so a fast loss may only thin the layer."]}}}}, "precursor_on_a_full_layer": {"Ru(0001)": {"note": "These take the layer as given, though r²SCAN+rVV10 doesn't show it to stay at 150 or 250 or 350 °C.", "cell": "1.57 nm², with 178 atoms in the slab and its layer, 2×2 k-points and a cutoff of 510 eV", "whole_molecule": {"held_by": "no bond or hydrogen bond, going by distances", "shortest_distances_Å": {"its H to an inhibitor's H": 1.99}, "height_of_its_Ta_above_the_undisturbed_layer's_highest_heavy_atom_Å": 2.7, "bader_charge_of_the_bound_molecule_e": 0.0, "binding_energy_eV": {"r²SCAN+rVV10": -0.73, "rev-vdW-DF2": -0.61, "optB88-vdW": -0.92, "spread": "0.31 eV (42%)"}, "vibrations": "estimated", "desorption": {"log10_rate_constant_per_second": {"r²SCAN+rVV10": [12.3, "at once", "at once"], "rev-vdW-DF2": ["at once", "at once", "at once"], "optB88-vdW": [10.0, 11.8, 13.1]}}}, "fastest_reaction_by_r²SCAN+rVV10_at_250_C": {"equation": "Ta(NMe₂)₅ → C₁₀H₂₉N₅Ta* + H*, by C–H scission", "doubts": ["Some of these results are doubtful; see the notes after them."], "sort": "scission of one of its C–H bonds", "lengths_at_its_top_Å": {"C–H, parting": 1.88}, "barrier_eV": {"r²SCAN+rVV10": 1.82, "rev-vdW-DF2": 1.87, "optB88-vdW": 1.7, "spread": "0.17 eV (9%)"}, "top_eV": {"r²SCAN+rVV10": 1.1, "rev-vdW-DF2": 1.26, "optB88-vdW": 0.78, "spread": "0.48 eV (44%)"}, "reaction_energy_eV": {"r²SCAN+rVV10": 0.33, "rev-vdW-DF2": 0.47, "optB88-vdW": 0.13, "spread": "0.34 eV (103%)"}, "vibrations": "estimated", "log10_prefactor_per_second_at_250_C": 13.3, "notes_on_the_results": {"doubts": ["By r²SCAN+rVV10 at 250 °C its H could return within a second, so its rate holds only if that H is carried off.", "Its saddle wasn't followed down to the reactants and the products.", "Its product has a TaC₁₀H₂₉N₅ with no bond to the face or the layer. Whether that would stay wasn't calculated.", "The search moved inhibitors by up to 1.5 Å across the face, and the energies include that. No barrier to those moves was calculated, so the layer may block more than this shows."]}}, "log10_rate_of_the_fastest_reaction_per_site_per_second": {"r²SCAN+rVV10": [-14.1, -11.9, -10.4], "rev-vdW-DF2": [-16.0, -13.5, -11.7], "optB88-vdW": [-10.3, -8.9, -7.8], "spread": [5.7, 4.6, 3.9]}, "other_reactions": [{"equation": "Ta(NMe₂)₅ → Ta(NMe₂)₄* + NMe₂*", "doubts": ["Some of these results are doubtful; see the notes after them."], "r²SCAN+rVV10": {"reaction_energy_eV": 0.8}, "notes_on_the_results": {"doubts": ["Its saddle wasn't followed down to the reactants and the products.", "Its product has a TaC₈H₂₄N₄ with no bond to the face or the layer. Whether that would stay wasn't calculated.", "The search moved inhibitors by up to 4.1 Å across the face, and the energies include that. No barrier to those moves was calculated, so the layer may block more than this shows."]}}]}, "SiO₂": {"cell": "1.45 nm², with 152 atoms in the slab and its layer, 1×1 k-points and a cutoff of 540 eV", "whole_molecule": {"held_by": "no bond or hydrogen bond, going by distances", "shortest_distances_Å": {"its H to an inhibitor's H": 2.17}, "height_of_its_Ta_above_the_undisturbed_layer's_highest_heavy_atom_Å": 2.4, "bader_charge_of_the_bound_molecule_e": 0.01, "binding_energy_eV": {"r²SCAN+rVV10": -0.82, "rev-vdW-DF2": -0.76, "optB88-vdW": -1.15, "HSE06-D3(BJ)": -0.88, "ωB97M-V": -0.91, "spread": "0.39 eV (48%)"}, "vibrations": "estimated", "desorption": {"log10_prefactor_per_second_at_250_C": 19.6, "log10_rate_constant_per_second": {"r²SCAN+rVV10": [11.2, 12.8, "at once"], "rev-vdW-DF2": [12.0, "at once", "at once"], "optB88-vdW": [7.3, 9.7, 11.3], "HSE06-D3(BJ)": [10.5, 12.3, "at once"], "ωB97M-V": [10.1, 11.9, "at once"], "spread": [4.7, null, null]}}}, "fastest_reaction_by_r²SCAN+rVV10_at_250_C": {"equation": "O–H* + Ta(NMe₂)₅ → O–Ta(NMe₂)₄* + HNMe₂", "doubts": ["Some of these results are doubtful; see the notes after them."], "sort": "exchange of its NMe₂ with the face's O–H", "lengths_at_its_top_Å": {"O–H, parting": 1.58, "H–N, forming": 1.06, "Ta–O, forming": 2.98}, "barrier_eV": {"r²SCAN+rVV10": 1.1, "rev-vdW-DF2": 1.37, "optB88-vdW": 1.23, "HSE06-D3(BJ)": 1.37, "ωB97M-V": 0.94, "spread": "0.43 eV (39%)"}, "top_eV": {"r²SCAN+rVV10": 0.29, "rev-vdW-DF2": 0.61, "optB88-vdW": 0.09, "HSE06-D3(BJ)": 0.49, "ωB97M-V": 0.03, "spread": "0.58 eV (200%)"}, "reaction_energy_with_the_by_product_in_the_gas_eV": {"r²SCAN+rVV10": 0.68, "rev-vdW-DF2": 0.99, "optB88-vdW": 0.6, "HSE06-D3(BJ)": 0.75, "ωB97M-V": 0.39, "spread": "0.60 eV (88%)"}, "desorption_barrier_of_the_by_product_eV": {"r²SCAN+rVV10": 0.61, "rev-vdW-DF2": 0.47, "optB88-vdW": 0.64, "HSE06-D3(BJ)": 0.42, "ωB97M-V": 0.72, "spread": "0.30 eV (49%)"}, "vibrations": "calculated and estimated", "log10_prefactor_per_second_at_250_C": 9.9, "notes_on_the_results": {"doubts": ["Its saddle wasn't followed down to the reactants and the products."]}}, "log10_rate_of_the_fastest_reaction_per_site_per_second": {"r²SCAN+rVV10": [-11.9, -10.7, -9.9], "rev-vdW-DF2": [-15.8, -13.9, -12.6], "optB88-vdW": [-9.5, -8.8, -8.3], "HSE06-D3(BJ)": [-14.3, -12.7, -11.6], "ωB97M-V": [-8.8, -8.3, -7.9], "spread": [7.0, 5.6, 4.7]}, "other_reactions": [{"equation": "O–[C₄H₁₂NSi]* + Ta(NMe₂)₅ → O–Ta(NMe₂)₄* + [C₄H₁₂NSi]NMe₂, where the inhibitor's group is in square brackets", "doubts": ["Its way in between the inhibitors wasn't followed all the way from the gas, and may have a higher point.", "Some of these results are doubtful; see the notes after them."], "r²SCAN+rVV10": {"reaction_energy_with_the_by_product_in_the_gas_eV": 0.22}, "notes_on_the_results": {"doubts": ["Its saddle wasn't followed down to the reactants and the products."]}}]}}, "precursor_on_a_layer_with_one_molecule_missing": {"Ru(0001)": {"note": "These take the layer as given, though r²SCAN+rVV10 doesn't show it to stay at 150 or 250 or 350 °C.", "cell": "1.57 nm², with 152 atoms in the slab and its layer, 2×2 k-points and a cutoff of 510 eV", "whole_molecule": {"held_by": "no bond or hydrogen bond, going by distances", "shortest_distances_Å": {"its H to the face's Ru": 2.28}, "height_of_its_Ta_above_the_undisturbed_layer's_highest_heavy_atom_Å": 1.0, "bader_charge_of_the_bound_molecule_e": -0.04, "binding_energy_eV": {"r²SCAN+rVV10": -1.26, "rev-vdW-DF2": -1.04, "optB88-vdW": -1.41, "spread": "0.37 eV (29%)"}, "vibrations": "estimated", "desorption": {"log10_prefactor_per_second_at_250_C": 19.6, "log10_rate_constant_per_second": {"r²SCAN+rVV10": [6.0, 8.6, 10.4], "rev-vdW-DF2": [8.6, 10.7, 12.1], "optB88-vdW": [4.2, 7.1, 9.1], "spread": [4.4, 3.6, 3.0]}}}, "fastest_reaction_by_r²SCAN+rVV10_at_250_C": {"equation": "Ta(NMe₂)₅ → C₁₀H₂₉N₅Ta* + H*, by C–H scission", "doubts": ["Some of these results are doubtful; see the notes after them."], "sort": "scission of one of its C–H bonds", "lengths_at_its_top_Å": {"C–H, parting": 1.58}, "barrier_eV": {"r²SCAN+rVV10": 0.53, "rev-vdW-DF2": 0.54, "optB88-vdW": 0.65, "spread": "0.12 eV (23%)"}, "reaction_energy_eV": {"r²SCAN+rVV10": -1.43, "rev-vdW-DF2": -1.05, "optB88-vdW": -1.23, "spread": "0.38 eV (27%)"}, "vibrations": "estimated", "log10_prefactor_per_second_at_250_C": 14.1, "notes_on_the_results": {"doubts": ["By r²SCAN+rVV10 at 250 °C its H could return within a second, so its rate holds only if that H is carried off."]}}, "log10_rate_of_the_fastest_reaction_per_site_per_second": {"r²SCAN+rVV10": [4.1, 4.1, 4.0], "rev-vdW-DF2": [4.1, 3.8, 3.1], "optB88-vdW": [4.1, 4.1, 4.0], "spread": [0.0, 0.3, 0.9]}}}, "comparison": {"about": "These are calculated steps on ideal slabs, and no forecast of whether or where a film grows, even where the methods agree. A rule that we built on such steps called 22 of 50 published cases of selective deposition rightly (44%), where always saying “no selectivity” gets 25. What follows comes from the same states as the rates above. The precursor's uptake is how often an empty site gains it for at least a second. Where the bound molecule stays that long, every collision is assumed to count, less any that a calculated saddle before that state turns back. Otherwise it's the collisions times the chance of its likeliest reaction that leaves its central atom there. It has a range where a product can fall back or carry that atom off, or where the whole molecule, if it ignored its neighbours, would fill most sites but leaves within a second, as the further step that uses that state up takes a second or no time. Where r²SCAN+rVV10 has a by-product leave within that second, its calculated exit is the further step, and gives no range. By our own criterion the inhibitor stays where a lone molecule takes the layer's form within 100 s at 100 Pa, and then can't return to the gas within a second. A form that loses an H to a metal, or an acidic one to a bare metallic nitride's N or a metal's adsorbed O (whose hop to the metal is assumed), stays instead unless it's over 0.2 eV uphill in free energy, with that H adsorbed or gone as H₂ at 0.1 Pa, and always where we lack the H's energy. The layer is then taken to be complete, unless heat removes one of its molecules, or takes one over the top of a scission on a metal (other than a β hydrogen's), within a second, which may only thin it, and the precursor then has no rate. Nor has it where a form that wouldn't last crosses such a top, or loses one of two fragments other than H, sooner than it returns to the gas. Otherwise, where no form stays the surface is taken to be clean, though a few molecules may still break there, and where only another form does, whose layer wasn't calculated, the precursor has no rate. A layer is full by our own cut-off on what a further molecule gains, and a missing molecule's site is as it was before the inhibitor came. Further bonds, cross-links and reactions of a molecule's leftover ligands are left out, and only a few sorts of loss were searched. A form that has given off a by-product is assumed not to return, though on a hydroxylated oxide it might, by taking a neighbouring OH's proton.", "the_inhibitor's_fate": {"Ru(0001)": {"note": "These leave out a possible way of decomposing, which wasn't searched.", "r²SCAN+rVV10": ["thins or decomposes", "thins or decomposes", "thins or decomposes"], "rev-vdW-DF2": ["thins or decomposes", "thins or decomposes", "thins or decomposes"], "optB88-vdW": ["thins or decomposes", "thins or decomposes", "thins or decomposes"]}, "SiO₂": {"r²SCAN+rVV10": ["stays", "stays", "stays"], "rev-vdW-DF2": ["stays", "stays", "stays"], "optB88-vdW": ["stays", "stays", "stays"], "HSE06-D3(BJ)": ["stays", "stays", "stays"], "ωB97M-V": ["stays", "stays", "stays"]}}, "log10_of_the_precursor's_uptake_on_Ru(0001)_over_that_on_SiO₂": {"without the inhibitor": {"r²SCAN+rVV10": [0.0, 0.0, 0.0], "rev-vdW-DF2": [0.0, 0.0, 0.0], "optB88-vdW": [0.0, 0.0, 0.0], "spread": [0.0, 0.0, 0.0]}}, "at_250_C": {"the inhibitor": "By r²SCAN+rVV10, on Ru(0001) the inhibitor thins or decomposes, and on SiO₂ it stays. On Ru(0001) heat breaks up a better-held molecule of the layer in very roughly 10^-11 s (C₆H₁₇N₂Si* → CH₂* + C₅H₁₅N₂Si*, -0.6 eV), though its fragments may rejoin. What that leaves can differ from the calculated gap. On Ru(0001) NH₃ removes a better-held molecule of the layer in about 10^3 s (C₆H₁₇N₂Si* + NH₃ → SiMe₂(NMe₂)₂ + NH₂*, +0.8 eV), which may only thin it, as it's crowded. What that leaves can differ from the calculated gap. On SiO₂ one more molecule would still lower the free energy, by up to 0.5 eV, so a real layer may be denser, and may block better. On SiO₂ each of its molecules keeps a reactive group on its Si, whose further reactions are left out.", "without the inhibitor": "By r²SCAN+rVV10, on Ru(0001) the precursor binds by 2.4 eV and stays, and is assumed to be taken up at every collision, which is an upper limit, as any barrier on its way in is left out. On SiO₂ the precursor is taken up by reacting (O–H* + Ta(NMe₂)₅ → O–Ta(NMe₂)₄* + HNMe₂), at about 10^4 s⁻¹. Its calculated uptake is within tenfold on the two by all 3 methods. It's over 1 s⁻¹ on both by all 3 methods."}}, "run_times": {"about": "Measured hours of all the calculations that this pair draws on, most of which other records share. A card is a GPU.", "programs": ["dft", "dft", "PET-MAD-S 1.6.0", "dft-python", "simple-dftd3 1.7"], "r²SCAN+rVV10": {"core_hours": 2592.4}, "rev-vdW-DF2": {"core_hours": 234.52}, "optB88-vdW": {"core_hours": 276.69}, "HSE06-D3(BJ)": {"core_hours": 56.05, "card_hours": 0.07}, "ωB97M-V": {"core_hours": 144.38, "card_hours": 0.12}, "searches, and other runs": {"core_hours": 805.7, "card_hours": 0.25}}}